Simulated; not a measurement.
{"series": "Ions by the loss of X from RuClX, in the gas", "what_changes": "the ligand X", "about": "These values are gathered from the members' own records, and the series may have further members that aren't given here. A pair of members is compared in the methods that have both. The methods disagree on it if two put it in opposite orders, each by more than any stated margin, and it's otherwise too close to tell if one is within that margin. Signs are counted likewise. A percentage is null where the mean size is within the margin. Agreement between methods doesn't show that they're right.", "quantities": [{"quantity": "the threshold at 0 K of dissociative attachment, with the electron on what is lost, in eV", "methods_and_checks": ["A threshold is the least energy that an electron has to bring for the parts at rest, with no barrier or resonance calculated, and a negative one means that the step gives out energy. Single points in PySCF, in a triple-zeta basis with diffuse functions (quadruple zeta for CCSD(T)), on ωB97X-D3(BJ) structures, with a shared spin–orbit shift and, unless the value is vertical, zero-point energy. A member may never have been made. Each ion has the lowest form that any start reached. Other isomers weren't searched for, and may lie lower. Thresholds of attachment aren't checked against measurements."], "members": [{"member": "e⁻ + RuCpCl → RuCl + Cp⁻ (X = Cp)", "note": "ωB97M-V is 0.59 eV from CCSD(T) for this value, so the main value is unsure. CCSD(T) is unsure, since its triples move it by 0.66 eV for this value.", "ωB97M-V": 2.45, "PBE0-D3(BJ)": 2.54, "r²SCAN-D4": 2.76, "B2GP-PLYP-D3(BJ)": 2.93, "CCSD(T)": 3.03}, {"member": "e⁻ + RuHCl → RuCl + H⁻ (X = H)", "note": "The methods disagree on the spin of RuHCl: the triplet is lower in ωB97M-V, by up to 0.05 eV. The relaxed RuHCl is taken as the quintet in every method.", "ωB97M-V": 1.49, "PBE0-D3(BJ)": 1.77, "r²SCAN-D4": 1.9, "B2GP-PLYP-D3(BJ)": 1.79, "CCSD(T)": 1.8}, {"member": "e⁻ + RuMeCl → RuCl + CH3⁻ (X = Me)", "note": "The triplet of RuMeCl lies too close to its quintet to be sure of its spin.", "ωB97M-V": 2.0, "PBE0-D3(BJ)": 2.3, "r²SCAN-D4": 2.42, "B2GP-PLYP-D3(BJ)": 2.21, "CCSD(T)": 2.29}, {"member": "e⁻ + RuFCl → RuCl + F⁻ (X = F)", "ωB97M-V": 1.39, "PBE0-D3(BJ)": 1.59, "r²SCAN-D4": 1.84, "B2GP-PLYP-D3(BJ)": 1.48, "CCSD(T)": 1.65}, {"member": "e⁻ + RuCl2 → RuCl + Cl⁻ (X = Cl)", "ωB97M-V": 0.23, "PBE0-D3(BJ)": 0.48, "r²SCAN-D4": 0.65, "B2GP-PLYP-D3(BJ)": 0.41, "CCSD(T)": 0.53}, {"member": "e⁻ + RuClBr → RuCl + Br⁻ (X = Br)", "ωB97M-V": -0.06, "PBE0-D3(BJ)": 0.2, "r²SCAN-D4": 0.37, "B2GP-PLYP-D3(BJ)": 0.15, "CCSD(T)": 0.23}, {"member": "e⁻ + RuCl(NH2) → RuCl + NH2⁻ (X = NH2, amido)", "ωB97M-V": 2.24, "PBE0-D3(BJ)": 2.52, "r²SCAN-D4": 2.65, "B2GP-PLYP-D3(BJ)": 2.4, "CCSD(T)": 2.47}, {"member": "e⁻ + RuCl(OH) → RuCl + OH⁻ (X = OH, hydroxo)", "ωB97M-V": 1.92, "PBE0-D3(BJ)": 2.16, "r²SCAN-D4": 2.35, "B2GP-PLYP-D3(BJ)": 2.04, "CCSD(T)": 2.15}], "agreement": {"margin": 0.05, "all methods": {"on_each_member's_sign": {"agree": 7, "disagree": 1}, "on_each_pair's_order": {"agree": 27, "disagree": 0, "too_close_to_tell": 1}}, "PBE0-D3(BJ) against ωB97M-V": {"on_each_member's_sign": {"agree": 7, "disagree": 1}, "on_each_pair's_order": {"agree": 27, "disagree": 0, "too_close_to_tell": 1}, "mean_difference": 0.237, "mean_absolute_difference_as_percent_of_the_mean_size": 16.1, "mean_absolute_difference_in_changes_between_members_as_percent_of_their_mean_size": 6.7}, "r²SCAN-D4 against ωB97M-V": {"on_each_member's_sign": {"agree": 7, "disagree": 1}, "on_each_pair's_order": {"agree": 28, "disagree": 0}, "mean_difference": 0.41, "mean_absolute_difference_as_percent_of_the_mean_size": 27.8, "mean_absolute_difference_in_changes_between_members_as_percent_of_their_mean_size": 3.8}, "B2GP-PLYP-D3(BJ) against ωB97M-V": {"on_each_member's_sign": {"agree": 7, "disagree": 1}, "on_each_pair's_order": {"agree": 28, "disagree": 0}, "mean_difference": 0.219, "mean_absolute_difference_as_percent_of_the_mean_size": 14.9, "mean_absolute_difference_in_changes_between_members_as_percent_of_their_mean_size": 12.8}, "CCSD(T) against ωB97M-V": {"on_each_member's_sign": {"agree": 7, "disagree": 1}, "on_each_pair's_order": {"agree": 28, "disagree": 0}, "mean_difference": 0.311, "mean_absolute_difference_as_percent_of_the_mean_size": 21.1, "mean_absolute_difference_in_changes_between_members_as_percent_of_their_mean_size": 9.9}}}, {"quantity": "the threshold at 0 K of dissociative ionisation, in eV", "methods_and_checks": ["A threshold is the least energy that an electron has to bring for the parts at rest, with no barrier or resonance calculated, and a negative one means that the step gives out energy. Single points in PySCF, in a triple-zeta basis with diffuse functions (quadruple zeta for CCSD(T)), on ωB97X-D3(BJ) structures, with a shared spin–orbit shift and, unless the value is vertical, zero-point energy. A member may never have been made. Each ion has the lowest form that any start reached. Other isomers weren't searched for, and may lie lower. The check that follows covers only the members that are marked as within it. On 16 measured thresholds of dissociative ionisation (of halomethanes, three hydrides and three carbonyls), ωB97M-V is off by a mean of 0.25 eV (2.1%), which passes the limit of 3% that was set beforehand, as do its trends."], "members": [{"member": "e⁻ + RuCpCl → RuCl⁺ + Cp + 2 e⁻ (X = Cp)", "note": "ωB97M-V is 0.43 eV from CCSD(T) for this value, so the main value is unsure. CCSD(T) is unsure, since its triples move it by 0.75 eV for this value.", "ωB97M-V": 12.53, "PBE0-D3(BJ)": 12.42, "r²SCAN-D4": 12.5, "B2GP-PLYP-D3(BJ)": 12.95, "CCSD(T)": 12.96}, {"member": "e⁻ + RuHCl → RuCl⁺ + H + 2 e⁻ (X = H)", "note": "The methods disagree on the spin of RuHCl: the triplet is lower in ωB97M-V, by up to 0.05 eV. The relaxed RuHCl is taken as the quintet in every method.", "ωB97M-V": 10.55, "PBE0-D3(BJ)": 10.5, "r²SCAN-D4": 10.63, "B2GP-PLYP-D3(BJ)": 10.47, "CCSD(T)": 10.64}, {"member": "e⁻ + RuMeCl → RuCl⁺ + CH3 + 2 e⁻ (X = Me)", "note": "The triplet of RuMeCl lies too close to its quintet to be sure of its spin.", "ωB97M-V": 10.36, "PBE0-D3(BJ)": 10.38, "r²SCAN-D4": 10.34, "B2GP-PLYP-D3(BJ)": 10.34, "CCSD(T)": 10.46}, {"member": "e⁻ + RuFCl → RuCl⁺ + F + 2 e⁻ (X = F)", "ωB97M-V": 13.02, "PBE0-D3(BJ)": 12.96, "r²SCAN-D4": 13.18, "B2GP-PLYP-D3(BJ)": 13.01, "CCSD(T)": 13.11}, {"member": "e⁻ + RuCl2 → RuCl⁺ + Cl + 2 e⁻ (X = Cl)", "ωB97M-V": 12.11, "PBE0-D3(BJ)": 12.15, "r²SCAN-D4": 12.27, "B2GP-PLYP-D3(BJ)": 12.09, "CCSD(T)": 12.17}, {"member": "e⁻ + RuClBr → RuCl⁺ + Br + 2 e⁻ (X = Br)", "ωB97M-V": 11.48, "PBE0-D3(BJ)": 11.61, "r²SCAN-D4": 11.75, "B2GP-PLYP-D3(BJ)": 11.56, "CCSD(T)": 11.61}, {"member": "e⁻ + RuCl(NH2) → RuCl⁺ + NH2 + 2 e⁻ (X = NH2, amido)", "ωB97M-V": 11.21, "PBE0-D3(BJ)": 11.21, "r²SCAN-D4": 11.24, "B2GP-PLYP-D3(BJ)": 11.23, "CCSD(T)": 11.31}, {"member": "e⁻ + RuCl(OH) → RuCl⁺ + OH + 2 e⁻ (X = OH, hydroxo)", "ωB97M-V": 11.93, "PBE0-D3(BJ)": 11.89, "r²SCAN-D4": 12.02, "B2GP-PLYP-D3(BJ)": 11.95, "CCSD(T)": 12.05}], "agreement": {"margin": 0.05, "all methods": {"on_each_member's_sign": {"agree": 8, "disagree": 0}, "on_each_pair's_order": {"agree": 28, "disagree": 0}}, "PBE0-D3(BJ) against ωB97M-V": {"on_each_member's_sign": {"agree": 8, "disagree": 0}, "on_each_pair's_order": {"agree": 28, "disagree": 0}, "mean_difference": -0.00875, "mean_absolute_difference_as_percent_of_the_mean_size": 0.5, "mean_absolute_difference_in_changes_between_members_as_percent_of_their_mean_size": 7.7}, "r²SCAN-D4 against ωB97M-V": {"on_each_member's_sign": {"agree": 8, "disagree": 0}, "on_each_pair's_order": {"agree": 28, "disagree": 0}, "mean_difference": 0.0925, "mean_absolute_difference_as_percent_of_the_mean_size": 0.9, "mean_absolute_difference_in_changes_between_members_as_percent_of_their_mean_size": 10.7}, "B2GP-PLYP-D3(BJ) against ωB97M-V": {"on_each_member's_sign": {"agree": 8, "disagree": 0}, "on_each_pair's_order": {"agree": 28, "disagree": 0}, "mean_difference": 0.0513, "mean_absolute_difference_as_percent_of_the_mean_size": 0.7, "mean_absolute_difference_in_changes_between_members_as_percent_of_their_mean_size": 13.1}, "CCSD(T) against ωB97M-V": {"on_each_member's_sign": {"agree": 8, "disagree": 0}, "on_each_pair's_order": {"agree": 28, "disagree": 0}, "mean_difference": 0.14, "mean_absolute_difference_as_percent_of_the_mean_size": 1.2, "mean_absolute_difference_in_changes_between_members_as_percent_of_their_mean_size": 9.1}}}, {"quantity": "the threshold at 0 K of dissociative attachment, with the electron on what remains, in eV", "methods_and_checks": ["A threshold is the least energy that an electron has to bring for the parts at rest, with no barrier or resonance calculated, and a negative one means that the step gives out energy. Single points in PySCF, in a triple-zeta basis with diffuse functions (quadruple zeta for CCSD(T)), on ωB97X-D3(BJ) structures, with a shared spin–orbit shift and, unless the value is vertical, zero-point energy. A member may never have been made. Each ion has the lowest form that any start reached. Other isomers weren't searched for, and may lie lower. Thresholds of attachment aren't checked against measurements."], "members": [{"member": "e⁻ + RuCpCl → RuCl⁻ + Cp (X = Cp)", "note": "CCSD(T) is unsure, since its triples move it by 0.71 eV for this value.", "ωB97M-V": 2.99, "PBE0-D3(BJ)": 2.95, "r²SCAN-D4": 2.94, "B2GP-PLYP-D3(BJ)": 3.37, "CCSD(T)": 3.27}, {"member": "e⁻ + RuHCl → RuCl⁻ + H (X = H)", "note": "The methods disagree on the spin of RuHCl: the triplet is lower in ωB97M-V, by up to 0.05 eV. The relaxed RuHCl is taken as the quintet in every method.", "ωB97M-V": 1.01, "PBE0-D3(BJ)": 1.03, "r²SCAN-D4": 1.06, "B2GP-PLYP-D3(BJ)": 0.9, "CCSD(T)": 0.95}, {"member": "e⁻ + RuMeCl → RuCl⁻ + CH3 (X = Me)", "note": "The triplet of RuMeCl lies too close to its quintet to be sure of its spin.", "ωB97M-V": 0.82, "PBE0-D3(BJ)": 0.9, "r²SCAN-D4": 0.78, "B2GP-PLYP-D3(BJ)": 0.77, "CCSD(T)": 0.77}, {"member": "e⁻ + RuFCl → RuCl⁻ + F (X = F)", "ωB97M-V": 3.48, "PBE0-D3(BJ)": 3.48, "r²SCAN-D4": 3.62, "B2GP-PLYP-D3(BJ)": 3.43, "CCSD(T)": 3.42}, {"member": "e⁻ + RuCl2 → RuCl⁻ + Cl (X = Cl)", "ωB97M-V": 2.57, "PBE0-D3(BJ)": 2.67, "r²SCAN-D4": 2.71, "B2GP-PLYP-D3(BJ)": 2.52, "CCSD(T)": 2.48}, {"member": "e⁻ + RuClBr → RuCl⁻ + Br (X = Br)", "ωB97M-V": 1.94, "PBE0-D3(BJ)": 2.14, "r²SCAN-D4": 2.18, "B2GP-PLYP-D3(BJ)": 1.99, "CCSD(T)": 1.92}, {"member": "e⁻ + RuCl(NH2) → RuCl⁻ + NH2 (X = NH2, amido)", "ωB97M-V": 1.67, "PBE0-D3(BJ)": 1.73, "r²SCAN-D4": 1.68, "B2GP-PLYP-D3(BJ)": 1.65, "CCSD(T)": 1.62}, {"member": "e⁻ + RuCl(OH) → RuCl⁻ + OH (X = OH, hydroxo)", "ωB97M-V": 2.39, "PBE0-D3(BJ)": 2.41, "r²SCAN-D4": 2.46, "B2GP-PLYP-D3(BJ)": 2.38, "CCSD(T)": 2.36}], "agreement": {"margin": 0.05, "all methods": {"on_each_member's_sign": {"agree": 8, "disagree": 0}, "on_each_pair's_order": {"agree": 28, "disagree": 0}}, "PBE0-D3(BJ) against ωB97M-V": {"on_each_member's_sign": {"agree": 8, "disagree": 0}, "on_each_pair's_order": {"agree": 28, "disagree": 0}, "mean_difference": 0.055, "mean_absolute_difference_as_percent_of_the_mean_size": 3.1, "mean_absolute_difference_in_changes_between_members_as_percent_of_their_mean_size": 7.6}, "r²SCAN-D4 against ωB97M-V": {"on_each_member's_sign": {"agree": 8, "disagree": 0}, "on_each_pair's_order": {"agree": 28, "disagree": 0}, "mean_difference": 0.07, "mean_absolute_difference_as_percent_of_the_mean_size": 4.4, "mean_absolute_difference_in_changes_between_members_as_percent_of_their_mean_size": 10.5}, "B2GP-PLYP-D3(BJ) against ωB97M-V": {"on_each_member's_sign": {"agree": 8, "disagree": 0}, "on_each_pair's_order": {"agree": 28, "disagree": 0}, "mean_difference": 0.0175, "mean_absolute_difference_as_percent_of_the_mean_size": 4.3, "mean_absolute_difference_in_changes_between_members_as_percent_of_their_mean_size": 12.9}, "CCSD(T) against ωB97M-V": {"on_each_member's_sign": {"agree": 8, "disagree": 0}, "on_each_pair's_order": {"agree": 28, "disagree": 0}, "mean_difference": -0.01, "mean_absolute_difference_as_percent_of_the_mean_size": 3.8, "mean_absolute_difference_in_changes_between_members_as_percent_of_their_mean_size": 9.1}}}]}